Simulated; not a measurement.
{"formula": "AlI2Cl", "space_group": "Cm", "property": "spin–orbit splittings at the band edges", "method": {"name": "r²SCAN with spin–orbit coupling", "program": "dft", "known_error": "In our tests on 11 semiconductors with no atom heavier than tellurium, r²SCAN's split-off energies were typically 5% under the measured ones (in Carrier and Wei, arXiv:cond-mat/0403409), while its gaps are usually too narrow, and its spin splittings have had only one test against measurement (Sakano et al., arXiv:1205.3005)."}, "notes": ["The bands, and so the gap, were made self-consistent with spin–orbit coupling, with no atom moved.", "Coordinates of k are in the reciprocal axes of the conventional cell.", "The remaining notes are on the crystal's structure and ground state.", "The gap of a halide in r²SCAN+rVV10 is typically 25 to 35% too narrow, by our tests."], "structure": {"cell": {"a": 13.761, "b": 4.05, "c": 5.896, "beta": 116.76}, "sites": [["Al", "2a", 0, 0, 0], ["I", "2a", 0.1726, 0, 0.967], ["I", "2a", 0.5007, 0, 0.2931], ["Cl", "2a", 0.853, 0, 0.6642]], "relaxed_in": "r²SCAN+rVV10", "starting_structure": "a calculated one from the Alexandria database"}, "values": {"r²SCAN_gap_without_the_coupling_eV": 2.95, "r²SCAN_gap_with_the_coupling_eV": 2.87, "valence_top_at": "near k = (1.01, 0.01, −0.02)", "conduction_bottom_at": "near k = (0.01, 0.01, 0)", "valence_spin_splitting_meV": 5, "valence_spin_splitting_coefficient_α_eV_Å": 0.23, "conduction_spin_splitting_meV": 10, "conduction_spin_splitting_coefficient_α_eV_Å": 0.47}, "ground_state": {"method": "r²SCAN+rVV10", "program": "dft", "energy_above_hull_meV_per_atom": 55, "magnetic_order": "none"}, "notes_on_the_results": {"notes": ["Without the coupling, neither edge is a threefold level that lies clear of the other bands, so no split-off energy is given.", "Spins at the valence edge: the band's two branches lie 5.4 meV apart. The edge lies 0.029 Å⁻¹ from the zone-boundary point k = (1, 0, 0), where time reversal makes them meet, and 1.3 meV higher than the band there. Near that point they part by 2αk, with a linear coefficient α of 0.23 eV Å along [0 1 0], 0.05 roughly along [1 0 −3], and next to nothing at right angles to both. The edge's offset is partly in a direction with less splitting, and parts the levels only as 0.012 Å⁻¹ would at the largest α. The spins keep mostly to one axis, along [3 0 2]. Their component along it makes up 97% of their squared length, with each direction of k weighted by its splitting squared. Rashba's pattern makes up 58% of the spins' squared length, with the same weights.", "Spins at the conduction edge: the band's two branches lie 10 meV apart. The edge lies 0.012 Å⁻¹ from Γ, where time reversal makes them meet, and 2.4 meV lower than the band there. Near Γ they part by 2αk, with a linear coefficient α of 0.47 eV Å along [0 1 0], 0.09 roughly along [1 0 −3], and next to nothing at right angles to both. The spins keep mostly to one axis, roughly along [3 0 2]. Their component along it makes up 97% of their squared length, with each direction of k weighted by its splitting squared. Rashba's pattern makes up 58% of the spins' squared length, with the same weights."]}, "run_times": {"this_property": ["r²SCAN single point, 2 runs (4 atoms): 8 s (64 k-points) and 21 s (243 k-points) on 4 vCPUs (Intel Xeon).", "r²SCAN single point with band energies, 2 runs (4 atoms, 64 k-points): 9 s (bands at 21 k-points) and 19 s (bands at 131 k-points) on 4 vCPUs (Intel Xeon).", "r²SCAN+SOC single point with band energies (4 atoms, 64 k-points, with a search for the band edges over many further k-points): 17 s on 16 vCPUs (Intel Xeon).", "Together these used 8.3 vCPU-minutes."]}}